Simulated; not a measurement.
{"formula": "NbC", "space_group": "Fm-3m", "property": "pair of antisites", "of": {"defect": "C and Nb on each other's sites", "charge": 0}, "method": {"name": "r²SCAN supercell, relaxed in a fixed cell", "program": "dft", "known_error": "It wasn't checked against measurement; in seven tests a larger cell changed it by up to 0.34 eV, and may change it by more where the two atoms aren't neighbours or leave their sites."}, "notes": ["Two nearby atoms of unlike elements, from among C and Nb, were exchanged in a supercell of 54 atoms that repeats every 9.5 Å, and all atoms were relaxed in the fixed cell."], "caution": "Some of these results are doubtful; see the notes after them.", "structure": {"cell": {"a": 4.482}, "sites": [["Nb", "4a", 0, 0, 0], ["C", "4b", 0.5, 0.5, 0.5]], "relaxed_in": "r²SCAN", "starting_structure": "a measured one from the Crystallography Open Database"}, "values": {"energy_to_exchange_two_nearby_atoms_eV": 14.26}, "ground_state": {"method": "r²SCAN", "program": "dft", "energy_above_hull_meV_per_atom": 5, "magnetic_order": "none"}, "notes_on_the_results": {"notes": ["The cheapest pair that stays exchanged is C–Nb (3.88 Å), whose exchange takes 14.26 eV.", "The mean distance to the atoms that were nearest to each site goes from 2.24 to 2.60 Å with Nb on C's site and from 2.24 to 2.22 Å with C on Nb's site. The distances that shorten by 0.4 Å or more, to under 3.6 Å, are 6 Nb–Nb from 3.17 to 2.76 Å, 1 C–Nb from 3.88 to 2.12 Å, 3 C–C from 2.24 to 1.50 Å, 3 C–Nb from 3.17 to 2.37 Å, 3 C–Nb from 3.88 to 3.41 Å and 3 C–C from 3.17 to 2.55 Å. Besides, 1 C and 1 Nb move by 0.8 to 1.0 Å.", "The defect shifts the Fermi level of so small a cell, so the energy can lie 0.5 eV above a lone defect's.", "A learned potential (PET-OMat) gave DFT its first guess. It also pushed the atoms around this pair to look for other minima, and the lowest that it reached in that way went back in DFT. C–Nb (2.24 Å) doesn't count, since on relaxing one of the two atoms goes back to its own site. The relaxation kept any symmetry that the pair has, which may be all that stops its atoms from going back."]}, "run_times": {"this_property": ["The learned potential PET-OMat, relaxations of a supercell with an antisite pair, 2 runs (54 atoms, 1 defect position): 24 to 63 s each on 16 vCPUs (Intel Xeon).", "r²SCAN relaxation in a fixed cell, 4 runs (54 atoms, 3×3×3 k-mesh): from 40 s (4 steps) to 2.1 min (13 steps) on 16 vCPUs (AMD EPYC), summing to 6.5 min.", "r²SCAN single point, 7 runs (54 atoms): from 41 s to 96 s (both of those: 3×3×3 k-mesh, spin-polarised) on 16 vCPUs, summing to 7.2 min.", "r²SCAN single point, 2 runs (2 atoms): 2 s (9×9×9 k-mesh) and 3 s (18×18×18 k-mesh) on 4 vCPUs (Intel Xeon).", "Together these used 4.1 vCPU-hours.", "Its runs, timed or not, include those on the perfect crystal."]}}